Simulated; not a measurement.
{"formula": "Cr4AuGaC2", "space_group": "P-6m2", "property": "optical response and colour of a metal", "method": {"name": "r²SCAN", "program": "dft", "known_error": "In our tests on 21 metals, its reflectance near 633 nm missed the measured one by 4 percentage points in the median, but by 19 to 28 in copper, TiN and AuAl₂, and in an earlier test by 38 in VN."}, "notes": ["The spectrum is that of independent particles, without local fields or spin–orbit coupling. The free electrons' damping isn't calculated, but taken as 0.1 eV. The transitions between bands are smeared by 0.1 eV, and their lifetimes, which would smooth peaks and dips, are left out.", "A reflectance is a flat surface's at normal incidence, and the colour is that of its mirror reflection in daylight. They and ε are means over polarisations. The film is free-standing and has that mean ε, and the sunlight is AM1.5G. The sphere is far smaller than the wavelength, and a value for a range is a mean over photon energy. The dip is the lowest clear local minimum from 390 to 750 nm, and its place is only rough.", "These are the figures of the magnetic order that is given, and can change much with that order. The plasma energy and colour can be far off if the moments are false.", "The lowest plasmon is taken as the first energy at which ε₁ rises through zero with an ε₂ under 2, or under 5 if that zero is sharp. The strongest peak of energy loss can lie far higher. Over 8 eV ε₁ often grazes zero, so the plasmon can be many eV wide, and another zero could have counted. Its energy hasn't been tested against measurement.", "The remaining notes are on the crystal's structure and ground state.", "r²SCAN puts the magnetic metals Cr, Fe and Co too low in energy beside many of their compounds, so one that has been made can seem unstable, most of all where that element is among its competing phases.", "r²SCAN can give a metal moments that are too large, or that the real one lacks, and can choose the wrong order."], "values": {"unscreened_plasma_energy_of_free_electrons_eV": 2.23, "least_unscreened_plasma_energy_over_polarisations_eV": 1.26, "polarisation_of_plasmon_and_onset": "across c", "lowest_plasmon_eV": 12.67, "interband_onset_eV": null, "reflectance_percent": {"450 nm": 43, "550 nm": 49, "633 nm": 57, "650 nm": 58}, "permittivity_at_633_nm": {"ε1": -3.2, "ε2": 20}, "dip_in_reflectance": {"wavelength_nm": 420, "reflectance_percent": 43}, "interband_ε2": {"0.5 eV": 48, "0.75 eV": 40, "1 eV": 44, "1.25 eV": 45, "1.5 eV": 34, "2 eV": 19, "3 eV": 13, "5 eV": 12}, "plasmonic_quality_−ε1/ε2_at_633_nm": 0.16, "colour_CIELAB": {"L*": 77, "a*": 2, "b*": 6, "C*": 7}, "sunlight_absorbed_by_an_opaque_piece_percent": 43, "daylight_through_a_10_nm_film_percent": 26, "width_of_hyperbolic_range_eV": 0.0, "absorption_of_a_small_sphere_in_water_um2_per_um3": {"400 to 700 nm": 16, "700 to 1350 nm": 3.9}, "mean_interband_ε2_from_800_to_2500_nm": 42}, "structure": {"cell": {"a": 2.973, "c": 12.735}, "sites": [["Cr", "2g", 0, 0, 0.336], ["Cr", "2h", "1/3", "2/3", 0.1737], ["Au", "1a", 0, 0, 0], ["Ga", "1d", "1/3", "2/3", 0.5], ["C", "2i", "2/3", "1/3", 0.2548]], "relaxed_in": "r²SCAN", "starting_structure": "a calculated one from the Open Quantum Materials Database"}, "ground_state": {"method": "r²SCAN", "program": "dft", "energy_above_hull_meV_per_atom": 48, "magnetic_order": "ferrimagnetic"}, "notes_on_the_results": {"notes": ["The free electrons' plasma energy is 2.23 eV (2.6 across c and 1.3 along c). The plasmon is given for light polarised across c, where the crystal conducts best. That polarisation's ε₁ first rises through zero at 0.57 eV, but with an ε₂ of 47 that is too damped to count as a plasmon. The lowest zero that is sharp, or has little loss, is the plasmon at 12.67 eV.", "Up to 8 eV, the mean ε₂ of the transitions between bands has a local peak of 14 at 4.5 eV. For light polarised across c, the ε₂ of the transitions between bands is already over 1 at 0.3 eV, the lowest energy that is looked at, so no onset is given. A clear window, in which it stays under 1 just above the plasmon, is looked for only where the plasmon lies under 5 eV.", "At 633 nm, depending on the polarisation, it reflects 58% across c and 55% along c, a contrast of 3 points.", "Between 0.5 and 5 eV, a small sphere of it in water absorbs with its most prominent peak at 4.04 eV, where its cross-section for each volume is 37 μm² per μm³ and ε is −0.95 + 10i for the polarisation that absorbs most. The sphere's plasmon needs ε₁ near −3.5 and a small ε₂.", "From 3.63 eV to 4.11 eV, ε₁ is negative for one polarisation and positive for another, and that is the widest of several such stretches. But to count as hyperbolic it has to be larger in size than ε₂ in both, and no such range is 0.05 eV wide. Within that stretch it comes nearest at 3.84 eV, where ε is −2.2 + 12i across c and 3.4 + 12i along c."]}, "run_times": {"this_property": ["r²SCAN single point with independent-particle optics (8 atoms, 1,156 k-points, 101 bands, k·p interpolation between the k-points, spin-polarised): 4.3 min on 4 vCPUs (Intel Xeon)."]}}